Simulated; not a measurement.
{"step": "Ge• + HF → Ge–F + H", "site": "a dangling bond on Ge, backed by two Si and one Ge", "place": "0.9 Å into the Si₀.₂₅Ge₀.₇₅ from interface 1, relaxed Si₀.₂₅Ge₀.₇₅(001) under SiO₂", "stack": "SiO₂ on relaxed Si₀.₂₅Ge₀.₇₅(001)", "series": ["a molecule that passivates one dangling bond and frees an H atom (at H106, a dangling bond on Ge, backed by two Si and one Ge) in a stack of SiO₂ on relaxed Si₀.₂₅Ge₀.₇₅(001), by the molecule", "the step X• + HF → X–F + H (X is the site's own atom), at the dangling bonds in a stack of SiO₂ on relaxed Si₀.₂₅Ge₀.₇₅(001)", "X• + HF → X–F + H (X is the site's own atom), at the dangling bond that H106 leaves in a stack of SiO₂ on relaxed Si₀.₇₅Ge₀.₂₅(001), and in stacks of the same bonding, by the channel's share of Ge"], "model": "The clean cell has 212 atoms and is 11.2 × 11.2 Å in the plane. It repeats 18 Å of Si₀.₂₅Ge₀.₇₅ and 12 Å of amorphous SiO₂, with no vacuum. In the plane the Si₀.₂₅Ge₀.₇₅ has r²SCAN's lattice constant (a = 5.611 Å). The alloy is ordered, but its atoms that bond to the film's anions are all Si, and those that bear H are Ge. Its band edges are those of a 16-atom cell of another order, which in r²SCAN lay within 0.06 eV (about 10% of the gap) of the mean of six random 64-atom ones. The film is one small, fully bonded network of about 2.2 g/cm³, which stands in for the glass. The channel's atoms with one, two and three bonds to O number 5, 2 and 1 at interface 1, and 4, 3 and 2 at interface 2. The cell has the bonds of a model of SiO₂ on relaxed Si₀.₅Ge₀.₅(001). That is one of 48 networks that were annealed by switching bonds under a model of springs, with four H atoms on chosen sorts of site. The learned potential PET-MAD relaxed the lowest, and r²SCAN chose among eight for a low energy, a clean gap, a small field in the channel and a usual density. The cell was aged until 47 anneals and pushes with PET-MAD proposed nothing that r²SCAN put 0.01 eV lower. r²SCAN then relaxed its atoms and its period. A real interface has many local structures, and this is only one. The alloy's order has two planes of pure Ge and two of half Ge in turn, which a trend with depth will follow.", "method": "Plane-wave PAW DFT in our DFT code, with waves that fade out about a cutoff of 510 eV and end at 561, the one k-point (¼, ¼, ¼) and 0.01 eV of Gaussian smearing. A model of springs sketched routes for this step, with its possible partners and the sides from which they meet. A learned potential followed those, and proposed 4 routes. The meta-GGA r²SCAN took a single point at each one's top, and relaxed the ends of each, with all atoms free in a fixed lattice. It ran a climbing-image nudged elastic band of five inner images on 1 of them. The screened hybrid HSE06 then relaxed that route's ends and band again. The values in the double range-separated hybrid HISS and the long-range corrected hybrid LC-ωPBE are single points on HSE06's structures. The values in r²SCAN+rVV10 and the GGA RPBE are single points on r²SCAN's structures. The periodic images of each stage's fitted dipole are removed by this study's own model of layered dielectrics. Every functional's start, top and end were solved with a search for lower electronic states. This is one step at one site of one model, and another mechanism can be lower. The energies have no vibrations, tunnelling or temperature.", "known_errors": "Against 10 measured activation energies of H₂'s reaction with dangling bonds and of the H's loss, with zero-point terms, HSE06 was 0.35 eV off on average (16% of their size). That missed our marks, but beat predicting no change between like cases. The others' mean misses were: HISS 0.36 eV (17%), r²SCAN 0.39 eV (18%). At the Si and Ge of a channel, its barriers counted from H₂ in the gas were on average 0.33 eV too low (21%), and its energies to free an H atom 0.48 eV too high (18%). Some of the measured barriers count from H₂ dissolved in the oxide, which could move that first error by 0.1 eV (6%) either way. Those are all in Si, SiGe, SiC or SiO₂, and no other material's, passivant's or step's energy was checked. In 162 cases drawn at random, a wider search from another seed found a top over 0.1 eV lower in r²SCAN for 11, by up to 1.05 eV (65% of its barrier). In 124 cases, VASP's r²SCAN barrier on the same structures differed by 0.01 eV on average (0.9%). A site alone was relaxed once from the clean stack's structure, with no search for lower forms. ", "notes": ["In HSE06 and r²SCAN the H that is given off ends bonded to Si90, and not as a free atom.", "In HSE06 and r²SCAN the program warned that an end may lie above its minimum, which would make the barrier from it too low.", "In r²SCAN another route's end, with the products placed otherwise, lies 0.40 eV under this one's, so the barrier from there is that much higher."], "conventions": "The reaction energy is the end's less the start's. Each is this route's own local minimum, with the reactants or the products side by side, and their lowest form can lie well under it. Atoms keep their numbers in the clean stack, but for added ones and the site's own H, which follow those, and z runs across the layers. Each near atom is given in one periodic image, so a bond may cross the cell's edge. An IAO charge is an atom's charge in our DFT code's intrinsic atomic orbitals.", "bonds_in_HSE06": {"broken": ["F213–H214"], "formed": ["Si90–H214", "Ge102–F213"]}, "barrier_eV": {"HSE06": 1.33, "HISS": 1.52, "LC-ωPBE": 1.62, "r²SCAN": 1.19, "r²SCAN+rVV10": 1.17, "RPBE": 1.13}, "reverse_barrier_eV": {"HSE06": 0.93, "HISS": 1.06, "LC-ωPBE": 1.17, "r²SCAN": 0.95, "r²SCAN+rVV10": 0.93, "RPBE": 0.84}, "reaction_energy_eV": {"HSE06": 0.4, "HISS": 0.46, "LC-ωPBE": 0.45, "r²SCAN": 0.24, "r²SCAN+rVV10": 0.24, "RPBE": 0.3}, "eV over the neutral dangling bond alone and HF in the gas": {"start": {"HSE06": -0.08, "HISS": -0.12, "LC-ωPBE": -0.08, "r²SCAN": -0.23, "r²SCAN+rVV10": -0.37, "RPBE": 0.16}, "top": {"HSE06": 1.25, "HISS": 1.4, "LC-ωPBE": 1.54, "r²SCAN": 0.96, "r²SCAN+rVV10": 0.8, "RPBE": 1.29}, "end": {"HSE06": 0.32, "HISS": 0.34, "LC-ωPBE": 0.36, "r²SCAN": 0.01, "r²SCAN+rVV10": -0.13, "RPBE": 0.46}}, "eV over the neutral passivated site alone and a free H atom": {"start": {"HSE06": -1.17, "HISS": -1.14, "LC-ωPBE": -0.99, "r²SCAN": -1.21, "r²SCAN+rVV10": -1.27, "RPBE": -1.11}, "top": {"HSE06": 0.15, "HISS": 0.39, "LC-ωPBE": 0.63, "r²SCAN": -0.02, "r²SCAN+rVV10": -0.1, "RPBE": 0.02}, "end": {"HSE06": -0.77, "HISS": -0.67, "LC-ωPBE": -0.54, "r²SCAN": -0.97, "r²SCAN+rVV10": -1.03, "RPBE": -0.81}}, "reaction_energy_between_the_separated_parts_eV": {"HSE06": 1.09, "HISS": 1.02, "LC-ωPBE": 0.91, "r²SCAN": 0.98, "r²SCAN+rVV10": 0.9, "RPBE": 1.27}, "agreement_of_the_functionals": {"spread_of_the_barrier": "0.49 eV, or 37% of HSE06's barrier", "all_give_the_reaction_energy_one_sign": true}, "paths": {"HSE06": {"distance_along_it_angstrom": [0.0, 1.16, 3.13, 4.58, 6.09, 7.31, 8.31], "uncorrected_energy_eV": [0.0, -0.02, 0.16, 0.25, 0.63, 1.33, 0.4], "lengths_angstrom": {"Si90–H214": [5.44, 5.2, 4.36, 3.8, 2.95, 2.02, 1.53], "Ge102–F213": [3.88, 4.15, 2.79, 2.67, 2.75, 1.99, 1.76], "F213–H214": [0.93, 0.93, 0.94, 0.93, 0.93, 1.12, 2.28]}}, "r²SCAN": {"distance_along_it_angstrom": [0.0, 1.2, 3.44, 4.76, 5.93, 7.11, 8.1], "uncorrected_energy_eV": [0.0, -0.02, 0.19, 0.3, 0.59, 1.19, 0.24], "lengths_angstrom": {"Si90–H214": [5.46, 5.14, 4.17, 3.68, 2.86, 2.0, 1.53], "Ge102–F213": [3.96, 4.11, 2.72, 2.72, 2.73, 2.02, 1.77], "F213–H214": [0.94, 0.94, 0.94, 0.93, 0.94, 1.13, 2.28]}}}, "hydrogen's_vibrations_in_r²SCAN": {"moving_atoms_with_all_others_held": ["H214"], "harmonic_modes_per_cm": {"start": [471, 623, 3647], "top": ["794i", 658, 746], "end": [588, 617, 1890]}, "zero_point_energy_to_add_eV": {"barrier": {"H": -0.207, "D": -0.146}, "reverse_barrier": {"H": -0.105, "D": -0.074}, "reaction_energy": {"H": -0.102, "D": -0.072}}}, "rates": {"about": "Estimates as (kT/h) exp(−barrier/kT), with any zero-point term above, and with no entropy or tunnelling. They are for atoms that already lie as at that end, so the supply of a reactant isn't in them. A barrier under 0.15 eV has none, nor has a path with no top between its ends, or an end that is held or that lies over a dip. The isotope ratio is from the harmonic partition functions of the modes above. An error of 0.1 eV is a factor of 18 at 125 °C, and of 6 at 400 °C.", "forward at 125 °C": {"log10_per_second": {"HSE06": -1.3, "HISS": -3.7, "LC-ωPBE": -5.0, "r²SCAN": 0.5, "r²SCAN+rVV10": 0.7, "RPBE": 1.2}, "spread_in_decades": 6.2, "rate_over_that_with_D_for_every_moving_H": 6.3}, "forward at 400 °C": {"log10_per_second": {"HSE06": 4.7, "HISS": 3.3, "LC-ωPBE": 2.6, "r²SCAN": 5.8, "r²SCAN+rVV10": 5.9, "RPBE": 6.2}, "spread_in_decades": 3.6, "rate_over_that_with_D_for_every_moving_H": 3.0}, "reverse at 125 °C": {"log10_per_second": {"HSE06": 2.5, "HISS": 0.8, "LC-ωPBE": -0.6, "r²SCAN": 2.2, "r²SCAN+rVV10": 2.5, "RPBE": 3.6}, "spread_in_decades": 4.2, "rate_over_that_with_D_for_every_moving_H": 2.6}, "reverse at 400 °C": {"log10_per_second": {"HSE06": 7.0, "HISS": 6.0, "LC-ωPBE": 5.2, "r²SCAN": 6.8, "r²SCAN+rVV10": 7.0, "RPBE": 7.6}, "spread_in_decades": 2.4, "rate_over_that_with_D_for_every_moving_H": 1.8}}, "electrons_in_HSE06": {"gap of Si₀.₂₅Ge₀.₇₅, eV": 0.83, "start": {"iao_charges": {"F213": -0.51, "H214": 0.46, "Ge102": -0.13}, "hirshfeld_spins": {"Ge102": 0.6}, "localised orbitals over the valence edge of Si₀.₂₅Ge₀.₇₅": [{"eV": -0.81, "spin": "up", "filling": 1.0, "largest_shares": {"Ge102": 0.27, "Ge88": 0.04}}, {"eV": 0.72, "spin": "down", "filling": 0.0, "largest_shares": {"Ge102": 0.42, "Si94": 0.07}}]}, "top": {"iao_charges": {"F213": -0.42, "H214": 0.26, "Ge102": 0.23}, "hirshfeld_spins": {"H214": 0.11, "Si90": 0.1, "Ge102": 0.09, "Si97": 0.09}, "localised orbitals over the valence edge of Si₀.₂₅Ge₀.₇₅": [{"eV": 0.56, "spin": "up", "filling": 1.0, "largest_shares": {"H214": 0.14, "Si97": 0.08, "Ge82": 0.07, "Ge102": 0.07}}]}, "end": {"iao_charges": {"F213": -0.54, "H214": -0.07, "Ge102": 0.43}, "hirshfeld_spins": {"Ge82": 0.26, "H214": 0.1, "Si97": 0.09, "Si90": 0.09}, "localised orbitals over the valence edge of Si₀.₂₅Ge₀.₇₅": [{"eV": 0.47, "spin": "down", "filling": 0.0, "largest_shares": {"Ge82": 0.22, "H214": 0.11, "Si97": 0.08, "Si90": 0.07}}]}}, "ends_in_HSE06": {"start": [{"atom": "F213", "bonds_angstrom": {"H214": 0.931}}, {"atom": "H214", "bonds_angstrom": {"F213": 0.931}}, {"atom": "Ge102", "bonds_angstrom": {"Si94": 2.403, "Si105": 2.409, "Ge91": 2.475}, "bond_angles_degrees": [106.9, 109.3, 117.7]}], "end": [{"atom": "F213", "bonds_angstrom": {"Ge102": 1.765}}, {"atom": "H214", "bonds_angstrom": {"Si90": 1.532}}, {"atom": "Ge102", "bonds_angstrom": {"F213": 1.765, "Si105": 2.406, "Si94": 2.42, "Ge91": 2.516}, "bond_angles_degrees": [99.8, 106.7, 109.0, 109.2, 111.4, 120.3]}]}, "near_atoms_in_HSE06_angstrom": {"start": {"H214": [-0.95, 0.76, 3.3], "F213": [-1.46, 0.18, 3.81], "Si90": [1.87, -0.22, -1.24], "Si97": [1.03, -2.23, -0.16], "Ge102": [-2.35, 1.13, 0.17], "O155": [1.37, -0.03, 2.54], "Ge81": [0.43, 1.24, -2.56], "O195": [0.85, -2.26, 1.5], "Ge91": [-1.0, 2.72, -1.16], "O158": [-0.11, 2.06, 2.42], "Si133": [1.44, 1.55, 2.46], "O189": [2.29, 2.03, 1.18], "Ge89": [-0.93, -2.98, -1.33], "Si98": [3.26, 1.2, 0.08], "Si117": [1.95, -1.51, 2.42], "Si94": [-3.8, -0.09, -1.31], "O212": [-3.82, -2.2, 1.0], "Si113": [-0.68, 3.57, 2.71], "Si105": [-3.37, 2.4, 1.94], "O178": [-2.28, -2.5, 3.19], "O188": [2.0, 2.07, 3.86], "O209": [-2.28, 3.46, 2.52], "O150": [-4.11, 1.71, 3.21], "O143": [-4.5, 3.23, 1.14], "O198": [-0.05, -2.8, 4.89], "Si127": [-1.66, -2.82, 4.66], "O190": [-0.33, 4.02, 4.21], "O205": [-2.35, -1.87, 5.77], "O174": [-1.19, 2.38, 6.13], "O204": [-2.34, 0.35, 7.12]}, "top, those over 0.1 Å from the start": {"H214": [0.0, 0.0, 0.0], "F213": [-0.97, 0.0, 0.55], "Si90": [1.7, -0.2, -1.08], "Si97": [1.06, -2.33, -0.11], "Ge102": [-2.43, 1.27, 0.07], "O189": [2.34, 2.02, 1.3], "O188": [1.98, 2.02, 3.94]}, "end, those over 0.1 Å from the start": {"H214": [0.67, 0.38, 0.0], "F213": [-1.4, -0.17, 0.79], "Si90": [1.69, -0.09, -1.03], "O189": [2.4, 2.02, 1.33], "O188": [1.94, 2.06, 3.94]}}, "run_times": ["r²SCAN relaxation in our DFT code (212 atoms): 55 s on 16 vCPUs (AMD EPYC).", "r²SCAN single point with a search for lower states in our DFT code, 6 runs (211 to 213 atoms): 140 to 1,055 s each on 16 vCPUs (AMD EPYC, Intel Xeon).", "sketches of the reaction's routes from a model of springs: 3 s on 2 vCPUs (AMD EPYC).", "searches for saddles and their ends with a learned potential, and not DFT (213 atoms): 89 s on one shared H100.", "r²SCAN single point in our DFT code, 4 runs (213 atoms): 93 to 222 s each on 16 vCPUs (AMD EPYC 9755, Intel Xeon).", "r²SCAN relaxation of a reaction's end in our DFT code, 10 runs (211 to 213 atoms): 135 to 473 s each on 16 vCPUs (AMD EPYC, AMD EPYC 9755, Intel Xeon, Intel Xeon 6975P-C).", "r²SCAN elastic band in our DFT code (213 atoms): 3,714 s on 32 vCPUs (Intel Xeon).", "HSE06 relaxation in our DFT code (212 atoms): 328 s on 16 vCPUs (AMD EPYC).", "HSE06 single point with a search for lower states in our DFT code, 2 runs (211 to 212 atoms): 38 to 41 s each on one H200.", "HSE06 relaxation of a reaction's end in our DFT code, 2 runs (213 atoms): 440 to 883 s each on 32 vCPUs (AMD EPYC 9755, Intel Xeon).", "HSE06 elastic band in our DFT code (213 atoms): 9,866 s on 32 vCPUs (AMD EPYC).", "HSE06 single point with a search for lower states in our DFT code, 4 runs (212 to 213 atoms): 616 to 1,989 s each on 32 vCPUs (AMD EPYC, Intel Xeon).", "HSE06 relaxation of a reaction's end in our DFT code (211 atoms): 23 s on one H100.", "HSE06 relaxation of a reaction's end in our DFT code (212 atoms): 1,087 s on 16 vCPUs (Intel Xeon).", "HISS single point with a search for lower states in our DFT code, 4 runs (212 to 213 atoms): 859 to 1,383 s each on 32 vCPUs (AMD EPYC, Intel Xeon).", "HISS single point with a search for lower states in our DFT code (212 atoms): 64 s on one H100.", "HISS single point with a search for lower states in our DFT code (211 atoms): 73 s on one H200.", "RPBE single point with a search for lower states in our DFT code, 6 runs (211 to 213 atoms): 89 to 263 s each on 16 vCPUs (AMD EPYC).", "r²SCAN+rVV10 single point with a search for lower states in our DFT code, 6 runs (211 to 213 atoms): 110 to 476 s each on 16 vCPUs (AMD EPYC, Intel Xeon).", "LC-ωPBE single point with a search for lower states in our DFT code, 4 runs (212 to 213 atoms): 2,056 to 3,670 s each on 32 vCPUs (AMD EPYC, Intel Xeon).", "LC-ωPBE single point with a search for lower states in our DFT code, 2 runs (211 to 212 atoms): 75 to 83 s each on one H200.", "r²SCAN displacements of hydrogen in our DFT code, 3 runs (213 atoms): 435 to 959 s each on 16 vCPUs (AMD EPYC, Intel Xeon)."]}